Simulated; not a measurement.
{"formula": "BaSrIr", "space_group": "P2_1/m", "property": "Bader charges", "method": {"name": "r²SCAN+rVV10, with Bader's analysis of the density", "program": "our DFT code", "known_error": "In our tests on over 100 crystals, our DFT code's and VASP's mean charges of an element differed by 0.01 e in the median, and by about 0.3 e at most, in perchlorates, where our DFT code's match a calculation with all the electrons."}, "notes": ["A Bader charge is not an oxidation state: in a salt it's usually smaller, and in an alloy it also counts how the atoms share the space.", "Our own script averages the atoms' charges, and gives any maximum of the density on a bond between two like atoms of a non-metal or metalloid to those atoms.", "Electrons between the atoms, as in an electride, count as an atom's unless the density has a maximum there.", "The values leave out spin–orbit coupling."], "caution": "The crystal's structure or ground state is in some doubt; see the notes after the results.", "structure": {"cell": {"a": 5.976, "b": 4.569, "c": 9.015, "beta": 103.25}, "sites": [["Ba", "2e", 0.1941, 0.25, 0.3224], ["Sr", "2e", 0.3499, 0.25, 0.849], ["Ir", "2e", 0.9293, 0.25, 0.9844]], "relaxed_in": "r²SCAN+rVV10", "starting_structure": "a calculated one from the Alexandria database"}, "values": {"mean_charges_e": {"Ba": 0.7, "Sr": 0.84, "Ir": -1.54}, "mean_basin_volumes_Å3": {"Ba": 48.0, "Sr": 35.5, "Ir": 36.3}}, "ground_state": {"method": "r²SCAN+rVV10", "program": "our DFT code", "energy_above_hull_meV_per_atom": 43, "magnetic_order": "ferromagnetic", "kind_of_order_is_decided_in_this_method": false}, "notes_on_the_results": {"notes": ["The remaining notes are on the crystal's structure and ground state.", "The magnetic order is undecided, since a rougher run with opposed spins, which are slight within the atomic spheres, ended near or below parallel spins and wasn't followed up. DFT often gives a metal weak moments that the real one lacks, so this one's may not be real."]}, "run_times": {"this_property": ["Our DFT code, r²SCAN+rVV10 single point with Bader charges, 2 runs (6 atoms, 392 k-points, spin-polarised): 57 to 91 s each on 16 vCPUs (AMD EPYC)."]}}